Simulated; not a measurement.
{"formula": "Ir2PdGa3", "space_group": "P4/mmm", "property": "electric field gradients and quadrupole couplings", "method": {"name": "r²SCAN", "program": "our DFT code", "known_error": "These runs use's own PAW data, which differ from the ground state's."}, "notes": ["The gradients are for atoms at rest. Vzz is the tensor's principal value of largest size. A coupling is the size of eQVzz/h, for the isotope's tabulated quadrupole moment Q (Stone, IAEA, INDC(NDS)-0833, 2021). A site's number counts its element's sites in the structure's order.", "Spin–orbit coupling is left out, which can move the gradients at and beside Ir. In our tests it moved some heavy elements' by next to nothing, and Bi's in Bi₂Se₃ by over half."], "caution": "Some of these results are doubtful; see the notes after them.", "values": {"sites": {"Ir": {"Vzz_1e21_V_per_m2": 12.9, "asymmetry": 0.0, "Vzz_axis": "along c", "isotope": "191Ir", "quadrupole_coupling_size_MHz": 255, "highest_NQR_line_MHz": 128}, "Pd": {"Vzz_1e21_V_per_m2": 3.61, "asymmetry": 0.0, "isotope": "105Pd", "quadrupole_coupling_size_MHz": 57.7, "highest_NQR_line_MHz": 17.3}, "Ga1": {"Vzz_1e21_V_per_m2": -1.63, "asymmetry": 0.0, "isotope": "69Ga", "quadrupole_coupling_size_MHz": 6.75, "highest_NQR_line_MHz": 3.38}, "Ga2": {"Vzz_1e21_V_per_m2": -2.15, "asymmetry": 0.0, "isotope": "69Ga", "quadrupole_coupling_size_MHz": 8.89, "highest_NQR_line_MHz": 4.45}}}, "structure": {"cell": {"a": 2.914, "c": 9.978}, "sites": [["Ir", "2g", 0, 0, 0.3354], ["Pd", "1a", 0, 0, 0], ["Ga", "1d", 0.5, 0.5, 0.5], ["Ga", "2h", 0.5, 0.5, 0.1741]], "relaxed_in": "r²SCAN", "starting_structure": "a calculated one from the Alexandria database"}, "ground_state": {"method": "r²SCAN", "program": "our DFT code", "energy_above_hull_meV_per_atom": 31, "magnetic_order": "none"}, "notes_on_the_results": {"notes": ["By Löwdin's projections in our DFT code, Ir's d orbitals hold 8.14 electrons, and dxy + dx²−y² − (dxz + dyz)/2 − dz² is −0.10, with z along the axis of Vzz. These counts move charge from anions to cations, so they compare only between sites with like neighbours, and to about 0.03 electron. A positive imbalance makes Vzz more positive, but uneven p orbitals, which aren't counted, often outweigh it.", "The gradient at Pd is what is left of large parts that cancel. In our repeats of gradients over 0.3 × 10²¹ V/m² that passed our other checks, our DFT code's and VASP's sizes differed by over a quarter at 3 of 36 sites of Pd.", "The gradient at Ir is less sure than the known error says.", "At Pd, Ga1 and Ga2, a coarser mesh of k-points may change the gradient by up to a quarter, or by 0.04 × 10²¹ V/m² where it is small."]}, "run_times": {"this_property": ["Our DFT code, r²SCAN single point with electric field gradients (6 atoms, 4,704 k-points): 81 s on 4 vCPUs (Intel Xeon).", "Our DFT code, r²SCAN single point with electric field gradients on a coarser k-mesh as a check (6 atoms, 2,312 k-points): 15 s on 4 vCPUs (Intel Xeon).", "Our DFT code, r²SCAN single point (6 atoms, 1,014 k-points): 15 s on 4 vCPUs (AMD EPYC).", "Together these used 7.4 vCPU-minutes."]}}